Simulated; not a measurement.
{"formula": "Y2Au5F21", "space_group": "P2/c", "property": "band gap under pressure", "method": {"name": "r²SCAN, from cells of slightly less and more volume with the shape and atoms relaxed, at 0 K", "program": "dft", "known_error": "In our tests of r²SCAN on nine mostly stiff crystals without moments, the gap's dE/d ln V was on average 1.0 eV from the measured one and its dE/dP 7 meV per GPa, though a soft crystal's error per GPa can be many times that."}, "notes": ["The slopes leave out spin–orbit coupling, which can change them.", "The remaining notes are on the crystal's structure and ground state.", "In our tests on compounds of Rh, Ir, Pd, Pt or Au with oxygen or a halogen, the gap in r²SCAN was typically 30 to 50% narrower than HSE06's, which may itself be too wide.", "With spin–orbit coupling a gap in r²SCAN is usually too narrow, so it needn't be nearer the real one than the gap without."], "caution": "Some of these results are doubtful; see the notes after them.", "structure": {"cell": {"a": 9.006, "b": 7.952, "c": 14.763, "beta": 126.43}, "sites": [["Y", "4g", 0.3137, 0.3296, 0.4983], ["Au", "2e", 0, 0.9738, 0.25], ["Au", "4g", 0.1931, 0.4387, 0.7072], ["Au", "4g", 0.3728, 0.1736, 0.0976], ["F", "2b", 0.5, 0.5, 0], ["F", "4g", 0.0342, 0.46, 0.416], ["F", "4g", 0.101, 0.1983, 0.8619], ["F", "4g", 0.1028, 0.1422, 0.369], ["F", "4g", 0.1939, 0.2953, 0.6018], ["F", "4g", 0.1922, 0.4145, 0.311], ["F", "4g", 0.2437, 0.1636, 0.1628], ["F", "4g", 0.3608, 0.417, 0.1056], ["F", "4g", 0.3789, 0.0681, 0.5913], ["F", "4g", 0.4135, 0.3198, 0.8224], ["F", "4g", 0.4826, 0.1739, 0.4621]], "relaxed_in": "r²SCAN", "starting_structure": "a measured one from the Crystallography Open Database"}, "values": {"gap_slope_with_pressure_meV_per_GPa": 29.2, "gap_slope_with_log_volume_eV": -0.93, "least_direct_gap_slope_with_log_volume_eV": -1.25, "hydrostatic_bulk_modulus_GPa": 32.0}, "ground_state": {"method": "r²SCAN", "program": "dft", "energy_above_hull_meV_per_atom": 0, "band_gap_eV": 2.47, "band_gap_with_spin_orbit_eV": 2.33, "magnetic_order": "none"}, "notes_on_the_results": {"notes": ["With 2% less and more volume (steps of 0.02 in ln V), and the shape and atoms relaxed, the pressure changes by +0.68 and −0.60 GPa, which is a bulk modulus of 32.0 GPa. Each 1% of volume changes a by 0.56%, b by 0.21% and c by 0.42%, and the angles too.", "The r²SCAN gap changes by +16 meV when squeezed and by −21 meV when stretched, so dE/d ln V is −0.93 eV and dE/dP is 29.2 meV per GPa.", "The least direct gap changes by +23 meV when squeezed and by −27 meV when stretched, so its dE/d ln V is −1.25 eV and its dE/dP is 39.1 meV per GPa.", "Its elastic constants didn't settle whether the structure is mechanically stable, and these results are for it with its symmetry kept.", "A slope of under 1 eV in the volume is within the method's error, so even its sign is unsure.", "The remaining notes are on the crystal's structure and ground state.", "The ground state's band edges weren't searched for again with spin–orbit coupling, so its gap with that may be too wide."]}, "run_times": {"this_property": ["r²SCAN relaxation in a fixed cell, 7 runs (56 atoms, 48 k-points): from 51 s (3 steps) to 99 s (6 steps) on 16 vCPUs (AMD EPYC), summing to 8.4 min.", "r²SCAN single point with band energies, 3 runs (56 atoms): from 20 s to 29 s (both of those: 18 k-points, bands at 35 k-points) on 16 vCPUs (AMD EPYC), summing to 77 s.", "Together these used 2.6 vCPU-hours."]}}